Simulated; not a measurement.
{"formula": "ErS2", "space_group": "P2_1/c", "property": "band gap", "method": {"name": "HSE06, without phonons or spin–orbit coupling", "program": "our DFT code", "known_error": "In our tests on six semiconductors with 4f electrons in the core, HSE06's gap was narrower than the measured one, mostly an edge of absorption, by 0.35 eV on average and by up to 0.6."}, "notes": ["Real 4f levels can lie within the gap, and absorb light below it.", "Coordinates of k are in the reciprocal axes of the conventional cell.", "The remaining notes are on the crystal's structure and ground state.", "A real form can lie above another if it is made at high pressure or temperature. DFT can also misrank two forms, as r²SCAN puts rutile above anatase, and hcp Co above bcc.", "Er is calculated as trivalent, with its 4f electrons held in the core, so their moment and levels are left out. Its PAW file is pslibrary's, regenerated with an added f projector that was set by agreement with VASP."], "caution": "The crystal's structure or ground state is in some doubt; see the notes after the results.", "structure": {"cell": {"a": 7.81, "b": 3.86, "c": 7.78, "beta": 90.14}, "sites": [["Er", "4e", 0.2251, 0.2115, 0.3707], ["S", "4e", 0.1308, 0.7379, 0.1257], ["S", "4e", 0.4964, 0.6629, 0.3883]], "relaxed_in": "r²SCAN", "starting_structure": "a calculated one from the Materials Project"}, "values": {"band_gap_eV": 1.09, "gap_type": "indirect", "valence_top_at": "zone-boundary point k = (0.5, 0.5, −0.5)", "conduction_bottom_at": "Γ", "least_direct_gap_eV": 2.02, "least_direct_gap_at": "Γ"}, "ground_state": {"method": "r²SCAN", "program": "our DFT code", "energy_above_hull_meV_per_atom": 29, "band_gap_eV": 0.67, "magnetic_order_without_4f_moments": "none"}, "notes_on_the_results": {"notes": ["The remaining notes are on the crystal's structure and ground state.", "Another structure of this formula, one from OQMD in space group C2/m, lies 21 meV per atom below the crystal."]}, "run_times": {"this_property": ["Our DFT code, HSE06 single point with band energies (12 atoms, 72 k-points, bands at 2 k-points): 2.1 min on 16 vCPUs (AMD EPYC)."]}}